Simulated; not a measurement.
{"formula": "AlCrSe3", "space_group": "Pnma", "property": "lattice thermal conductivity", "of": {"temperature_K": 600}, "method": {"name": "the phonons' Boltzmann equation with three-phonon, four-phonon and isotope scattering but none by spins, and wave-like tunnelling between branches, on forces from r²SCAN", "program": "The DFT code, phono3py 4.13 and FourPhonon 1.3, with our own scripts for the force constants", "known_error": "In our test of r²SCAN near 300 K on 44 crystals that are bonded in three dimensions, it lay typically 13% above single crystals' measured values and 50% above polycrystals', and one in ten was off by a factor of 2. None of those was a metal or a magnet, or held hydrogen."}, "notes": ["The crystal is taken as perfectly ordered, and any mixing of its elements on one kind of site, as in a solid solution, would usually lower the conductivity, and greatly if their masses differ widely.", "The conductivity is a mean over directions, for the perfect lattice as it is at 0 K, whether or not that survives to this temperature.", "The force constants were fitted to the forces in 70 randomly displaced supercells, with Born charges found by perturbation theory with PBEsol+U, on the crystal as relaxed in that, with a U of 2.8 eV on Cr.", "The forces are those of the ferromagnetic state that was calculated, at 0 K. Heat that the spins carry is left out, and so is their scattering of phonons. That scattering would lower the lattice's part, above all where the spins are disordered. In our test at 300 K, MnF₂, MnO and MnTe, and NiO and Fe₂O₃ with a U, came out at 0.7 to 1.4 times their measured conductivities, but Cr₂O₃ at 3.4 times.", "The strongest bonds set the cubic forces' share, which says little of a loosely held atom.", "The carriers' medians are weighted by the heat that each mode carries, and that of the free path needn't be the product of the other two. These medians follow whichever modes still carry the heat, so more scattering can raise them.", "The carriers' speed along a direction is only its part that way, and the figures that name no direction are of the mean.", "Branches are counted from the lowest at each wavevector.", "The phonons' mesh has 325 wavevectors, and a listed mode's share of the heat is that of all its equivalent wavevectors together. The modes nearest Γ also stand for the longer waves that the mesh misses, so their shares, and those of the lowest frequencies, depend on the mesh.", "Tunnelling between branches is in the conductivity, and is left out of the shares of the heat and of the medians.", "An element's sites are numbered in the order in which the structure lists them.", "The heat capacity and the diffusivity too are the vibrations' alone.", "Wavevectors q are in the reciprocal axes of the conventional cell.", "The remaining notes are on the crystal's structure and ground state.", "r²SCAN can choose the wrong magnetic order, or give one to a crystal that really has none."], "caution": "The crystal's structure or ground state is in some doubt; see the notes after the results.", "structure": {"cell": {"a": 10.248, "b": 3.756, "c": 12.445}, "sites": [["Al", "4c", 0.2324, 0.25, 0.2072], ["Cr", "4c", 0.4038, 0.25, 0.8897], ["Se", "4c", 0.2656, 0.25, 0.3947], ["Se", "4c", 0.4077, 0.25, 0.6802], ["Se", "4c", 0.4252, 0.25, 0.0961]], "relaxed_in": "r²SCAN", "starting_structure": "a guess, made by putting other elements into another crystal's structure, and relaxing or resizing it with learned potentials"}, "values": {"conductivity_W_per_m_K": 5.9, "conductivity_by_axis_W_per_m_K": {"a": 3.1, "b": 11, "c": 3.2}, "isotopically_pure_conductivity_W_per_m_K": 6.0, "conductivity_in_100_nm_grains_W_per_m_K": 3.7, "conductivity_by_axis_within_one_100_nm_grain_W_per_m_K": {"a": 1.5, "b": 7.9, "c": 1.6}, "frequency_below_which_heat_is_carried_in_100_nm_grains_cm-1": {"50%": 64, "90%": 113}, "percent_of_heat_by_the_lowest_three_branches_in_100_nm_grains": 42, "lattice_thermal_diffusivity_mm2_per_s": 3.5, "isochoric_heat_capacity_MJ_per_m3_K": 1.69, "heat_carriers": {"median_free_path_nm": 48, "median_speed_km_per_s": 2.1, "median_lifetime_ps": 22, "percent_of_heat_capacity_that_carries_half_the_heat": 1.8}, "heat_carriers_along_the_best_direction": {"median_speed_km_per_s": 1.9, "median_lifetime_ps": 14, "percent_of_heat_capacity_that_carries_half_the_heat": 2.5}, "heat_carriers_along_the_worst_direction": {"median_speed_km_per_s": 1.7, "median_lifetime_ps": 45, "percent_of_heat_capacity_that_carries_half_the_heat": 0.21}, "frequency_below_which_heat_is_carried_cm-1": {"50%": 46, "90%": 97}, "percent_of_heat_by_frequency_cm-1": {"0 to 20": 15, "20 to 40": 27, "40 to 60": 19, "60 to 80": 19, "80 to 100": 11, "100 to 120": 4, "120 to 140": 3, "over 140": 2}, "percent_of_heat_by_branch": {"1": 23, "2": 20, "3": 11, "4": 11, "5": 7, "6": 4, "7 to 60": 24}, "modes_that_carry_the_most_heat": [{"branch": 1, "at": "q = (0, 1/13, 0)", "equivalent_wavevectors": 2, "frequency_cm-1": 15, "speed_km_per_s": 2.2, "lifetime_ps": 220, "percent_of_heat": 2.3}, {"branch": 1, "at": "q = (0, 0, 1/5)", "equivalent_wavevectors": 2, "frequency_cm-1": 11, "speed_km_per_s": 2.0, "lifetime_ps": 370, "percent_of_heat": 2.2}, {"branch": 2, "at": "q = (1/5, 1/13, 1/5)", "equivalent_wavevectors": 8, "frequency_cm-1": 29, "speed_km_per_s": 2.5, "lifetime_ps": 57, "percent_of_heat": 2.0}, {"branch": 2, "at": "q = (1/5, 0, 0)", "equivalent_wavevectors": 2, "frequency_cm-1": 17, "speed_km_per_s": 2.5, "lifetime_ps": 150, "percent_of_heat": 1.8}, {"branch": 2, "at": "q = (0, 0, 1/5)", "equivalent_wavevectors": 2, "frequency_cm-1": 13, "speed_km_per_s": 2.4, "lifetime_ps": 200, "percent_of_heat": 1.7}, {"branch": 3, "at": "q = (1/5, 0, 0)", "equivalent_wavevectors": 2, "frequency_cm-1": 21, "speed_km_per_s": 3.1, "lifetime_ps": 87, "percent_of_heat": 1.6}, {"branch": 4, "at": "q = (1/5, 1/13, 1/5)", "equivalent_wavevectors": 8, "frequency_cm-1": 42, "speed_km_per_s": 2.9, "lifetime_ps": 31, "percent_of_heat": 1.5}, {"branch": 1, "at": "q = (1/5, 1/13, 0)", "equivalent_wavevectors": 4, "frequency_cm-1": 22, "speed_km_per_s": 2.3, "lifetime_ps": 85, "percent_of_heat": 1.4}], "heat_capacity_weighted_anharmonic_linewidth_percent_of_frequency": 1.6, "cubic_forces_at_classical_thermal_displacements_percent_of_harmonic": 23, "four_phonon_percent_of_heat_carrying_phonons_scattering": 10, "tunnelling_percent_of_conductivity": 2}, "ground_state": {"method": "r²SCAN", "program": "dft", "energy_above_hull_meV_per_atom": 0, "magnetic_order": "ferromagnetic", "kind_of_order_is_decided_in_this_method": false}, "notes_on_the_results": {"notes": ["The conductivity would be 13% higher without four-phonon scattering, and 5% lower in the relaxation-time approximation.", "Our own correction for the longest sound waves, which phono3py's mesh samples poorly, gives 10% of the conductivity.", "The grains' walls are taken to scatter every phonon. The conductivity in grains includes 0.12 W/(m K) of tunnelling, which was calculated again with the walls' scattering added to the modes' widths. The values by axis within one grain include tunnelling.", "By the fitted force constants, the lowest optical mode at Γ is 31 cm⁻¹, with 77% of its kinetic energy on Se (36% on Se2 and 29% on Se1) and 14% on Al; and the lowest mode of the waves that double the cell, at q = (0, 0, 1/2), is 27 cm⁻¹, moving the atoms mostly along b, with 75% of its kinetic energy on Se (27% on Se1 and 24% on Se2) and 17% on Cr. Under 40 cm⁻¹ the fit can be off by tens of cm⁻¹, and can hide a weak instability. A mode can be low because its atoms are heavy, so these shares needn't show which atom is held most loosely.", "A separate calculation of its harmonic spectrum, by frozen waves, found no imaginary mode at its own wavevectors.", "The remaining notes are on the crystal's structure and ground state.", "The magnetic order is undecided, since the lowest states are too close to rank with confidence.", "Without a U, the gap in r²SCAN of a compound with moments on an open d shell can be several times too narrow."]}, "run_times": {"this_property": ["Drawing of randomly displaced supercells: 1 s on 4 vCPUs (AMD EPYC).", "r²SCAN single point, 74 runs (spin-polarised): from 40 s (60 atoms, 2×2×2 k-mesh) to 1.9 min (100 atoms, 2×2×2 k-mesh) on 16 vCPUs, summing to 85 min.", "PBEsol+U single point (20 atoms, 20 k-points, spin-polarised): 21 s on 4 vCPUs (AMD EPYC).", "PBEsol+U single point, 2 runs (20 atoms, spin-polarised): 14 s (84 k-points) and 19 s (96 k-points) on 16 vCPUs (AMD EPYC).", "PBEsol+U relaxation (20 atoms, 48 k-points, spin-polarised, 5 steps): 24 s on 16 vCPUs (AMD EPYC).", "PBEsol+U single point with band energies, 2 runs (20 atoms, 84 k-points, spin-polarised): 18 s (bands at 4 k-points) and 36 s (bands at 75 k-points) on 16 vCPUs (AMD EPYC).", "PBEsol+U DFPT permittivity and Born charges with their ground state (20 atoms, 60 k-points, further k-points of its own for the field's response, spin-polarised): 3.7 min on 16 vCPUs (AMD EPYC).", "phono3py and FourPhonon, phonon Boltzmann transport with three-phonon scattering and randomly sampled four-phonon processes, after a fit of force constants to given forces (20 atoms, 325 three-phonon q-points): 3.9 min on 16 vCPUs (AMD EPYC).", "Together these used 25 vCPU-hours."]}}